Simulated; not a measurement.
{"material": "amorphous Dy₂Hf₂O₇ on GaN", "family": "amorphous insulators on GaN and silicon carbide", "design": {"channel": "GaN", "host": "Hf", "guest": "Dy", "share": 0.5, "nitrogen": 0}, "what": "one periodic stack of amorphous Dy₂Hf₂O₇ and GaN(0001), with two interfaces", "formula": "Dy18Ga120Hf18H18N120O72", "method": "Quenched from the melt with the learned potential PET-MAD, and partly relaxed in r²SCAN (our DFT code) with the channel's inner planes held. The barriers use this stack's line-up, HSE06 edges for the channel, and dielectric-dependent PBE0 edges for the vibrating glass. The channel is two mirrored halves, whose backs are capped with hydrogen and face each other across a gap.", "check_against_measurements": {"summary": "Barriers for holes were compared with 18 photoemission values from three groups, mostly of simple oxides on GaN. A change of insulator within one group's values was 0.63 eV off, against 1.03 eV for predicting no change, but among the metal oxides alone it was hardly better than predicting no change. Barriers for electrons failed the same check (1.6 eV off, no better than no change), and oxynitrides, the interface's own dipole and the other properties are unchecked.", "properties": {"barrier for holes": {"bar": "missed, with an error in a change of 0.63 eV, where 0.5 was allowed and predicting no change gives 1.03", "least_change_taken_as_resolved": "0.65 eV"}}, "failed": {"barrier for electrons": "an error in a change of 1.63 eV, against a bar of 0.50 and 1.60 for predicting no change"}}, "known_limit": "Against 12 measured cases on GaN and SiC, ten of this method's conduction edges were within about 0.8 eV, as often high as low. MgO's was about 3 eV too low, and that of an oxide of Al and Ti 1.5 eV too high. So a change in the barrier for electrons between insulators was no better than predicting none. Where our DFT code holds a lanthanide's 4f shell in the core, it uses pslibrary's PAW files with an added f projector. That projector was set by agreement with VASP, so a repeat in VASP isn't wholly independent.", "caveats": ["The learned potential treated Dy as Y. DFT has Dy with its 4f shell in the core, so the edges leave out any 4f levels.", "By our own rule, a cell is partly crystallised if its cations' strongest Bragg peak is over half a perfect crystal's. Glassy ones have 0.15 to 0.4 of it, and some lie between.", "The hybrid's gaps of these glasses can miss those of real films by about 2 eV either way. Silica's is 9.9 eV against a measured 8.9 (Afanas'ev and Stesmans, 2000), and MgO's barriers on GaN are 2.3 eV for holes and 0.1 for electrons, against a measured 1.2 and 2.8 (Supardan and colleagues, 2019)."], "against_photoemission": "This very pair wasn't compared. In the check's HfO₂ on GaN, the barrier for holes is 0.31 eV above the median of 2 series of measurements (whose values span 1.3 eV). This design may miss by another amount.", "quench_ps": 13.8, "partly_crystallised": false, "strongest_bragg_peak_of_the_cations": 0.251, "barriers_ev": {"electrons": 2.116, "holes": 0.8}, "r2scan_gap_at_one_k_point_ev": 1.938, "largest_force_left_ev_angstrom": 0.106, "structure_from_learned_potential": {"lattice_angstrom": [[9.567, 5.524, 0.0], [-9.567, 5.524, 0.0], [0.0, 0.0, 44.625]], "sites_fractional": [["Ga", 0.9967, 0.4966, 0.6303], ["Ga", 0.1657, 0.8286, 0.6291], ["Ga", 0.9994, 0.995, 0.6282], ["Ga", 0.162, 0.3287, 0.6279], ["Ga", 0.33, 0.6608, 0.6294], ["Ga", 0.3329, 0.1669, 0.6292], ["Ga", 0.4947, 0.4976, 0.6265], ["Ga", 0.6736, 0.8315, 0.6281], ["Ga", 0.4982, 0.999, 0.6198], ["Ga", 0.6667, 0.334, 0.6275], ["Ga", 0.8278, 0.6609, 0.6297], ["Ga", 0.8325, 0.1633, 0.628], ["N", 0.1668, 0.6639, 0.6148], ["N", 0.3308, 0.9977, 0.6136], ["N", 0.1648, 0.1637, 0.6142], ["N", 0.3267, 0.4962, 0.6134], ["N", 0.5006, 0.8308, 0.6156], ["N", 0.4977, 0.3305, 0.6137], ["N", 0.6633, 0.6631, 0.6133], ["N", 0.8355, 0.9989, 0.6134], ["N", 0.6665, 0.165, 0.6136], ["N", 0.8335, 0.4996, 0.6139], ["N", 0.9979, 0.8276, 0.615], ["N", 0.9971, 0.331, 0.6142], ["Ga", 0.1662, 0.6659, 0.5711], ["Ga", 0.3307, 0.9998, 0.5695], ["Ga", 0.1662, 0.1665, 0.5706], ["Ga", 0.332, 0.4991, 0.5701], ["Ga", 0.5, 0.8306, 0.5699], ["Ga", 0.4995, 0.3328, 0.5704], ["Ga", 0.6669, 0.6659, 0.5701], ["Ga", 0.8342, 0.0002, 0.5702], ["Ga", 0.6689, 0.1686, 0.5693], ["Ga", 0.8344, 0.501, 0.5707], ["Ga", 0.9992, 0.8321, 0.571], ["Ga", 0.0002, 0.334, 0.5707], ["N", 0.0, 0.5, 0.5562], ["N", 0.1667, 0.8333, 0.5562], ["N", 0.0, 0.0, 0.5562], ["N", 0.1667, 0.3333, 0.5562], ["N", 0.3333, 0.6667, 0.5562], ["N", 0.3333, 0.1667, 0.5562], ["N", 0.5, 0.5, 0.5562], ["N", 0.6667, 0.8333, 0.5562], ["N", 0.5, 0.0, 0.5562], ["N", 0.6667, 0.3333, 0.5562], ["N", 0.8333, 0.6667, 0.5562], ["N", 0.8333, 0.1667, 0.5562], ["Ga", 0.0, 0.5, 0.5123], ["Ga", 0.1667, 0.8333, 0.5123], ["Ga", 0.0, 0.0, 0.5123], ["Ga", 0.1667, 0.3333, 0.5123], ["Ga", 0.3333, 0.6667, 0.5123], ["Ga", 0.3333, 0.1667, 0.5123], ["Ga", 0.5, 0.5, 0.5123], ["Ga", 0.6667, 0.8333, 0.5123], ["Ga", 0.5, 0.0, 0.5123], ["Ga", 0.6667, 0.3333, 0.5123], ["Ga", 0.8333, 0.6667, 0.5123], ["Ga", 0.8333, 0.1667, 0.5123], ["N", 0.1667, 0.6667, 0.498], ["N", 0.3333, 1.0, 0.498], ["N", 0.1667, 0.1667, 0.498], ["N", 0.3333, 0.5, 0.498], ["N", 0.5, 0.8333, 0.498], ["N", 0.5, 0.3333, 0.498], ["N", 0.6667, 0.6667, 0.498], ["N", 0.8333, 1.0, 0.498], ["N", 0.6667, 0.1667, 0.498], ["N", 0.8333, 0.5, 0.498], ["N", 0.0, 0.8333, 0.498], ["N", 1.0, 0.3333, 0.498], ["Ga", 0.1667, 0.6667, 0.4541], ["Ga", 0.3333, 1.0, 0.4541], ["Ga", 0.1667, 0.1667, 0.4541], ["Ga", 0.3333, 0.5, 0.4541], ["Ga", 0.5, 0.8333, 0.4541], ["Ga", 0.5, 0.3333, 0.4541], ["Ga", 0.6667, 0.6667, 0.4541], ["Ga", 0.8333, 1.0, 0.4541], ["Ga", 0.6667, 0.1667, 0.4541], ["Ga", 0.8333, 0.5, 0.4541], ["Ga", 0.0, 0.8333, 0.4541], ["Ga", 1.0, 0.3333, 0.4541], ["N", 0.0, 0.5, 0.4398], ["N", 0.1667, 0.8333, 0.4398], ["N", 0.0, 0.0, 0.4398], ["N", 0.1667, 0.3333, 0.4398], ["N", 0.3333, 0.6667, 0.4398], ["N", 0.3333, 0.1667, 0.4398], ["N", 0.5, 0.5, 0.4398], ["N", 0.6667, 0.8333, 0.4398], ["N", 0.5, 0.0, 0.4398], ["N", 0.6667, 0.3333, 0.4398], ["N", 0.8333, 0.6667, 0.4398], ["N", 0.8333, 0.1667, 0.4398], ["Ga", 0.0, 0.5, 0.3959], ["Ga", 0.1667, 0.8333, 0.3959], ["Ga", 0.0, 0.0, 0.3959], ["Ga", 0.1667, 0.3333, 0.3959], ["Ga", 0.3333, 0.6667, 0.3959], ["Ga", 0.3333, 0.1667, 0.3959], ["Ga", 0.5, 0.5, 0.3959], ["Ga", 0.6667, 0.8333, 0.3959], ["Ga", 0.5, 0.0, 0.3959], ["Ga", 0.6667, 0.3333, 0.3959], ["Ga", 0.8333, 0.6667, 0.3959], ["Ga", 0.8333, 0.1667, 0.3959], ["N", 0.1667, 0.6667, 0.3816], ["N", 0.3333, 1.0, 0.3816], ["N", 0.1667, 0.1667, 0.3816], ["N", 0.3333, 0.5, 0.3816], ["N", 0.5, 0.8333, 0.3816], ["N", 0.5, 0.3333, 0.3816], ["N", 0.6667, 0.6667, 0.3816], ["N", 0.8333, 1.0, 0.3816], ["N", 0.6667, 0.1667, 0.3816], ["N", 0.8333, 0.5, 0.3816], ["N", 0.0, 0.8333, 0.3816], ["N", 1.0, 0.3333, 0.3816], ["H", 0.3333, 1.0, 0.3587], ["H", 0.1667, 0.1667, 0.3587], ["H", 0.3333, 0.5, 0.3587], ["H", 0.5, 0.8333, 0.3587], ["H", 0.6667, 0.6667, 0.3587], ["H", 0.6667, 0.1667, 0.3587], ["H", 0.8333, 0.5, 0.3587], ["H", 0.0, 0.8333, 0.3587], ["H", 1.0, 0.3333, 0.3587], ["Ga", 0.998, 0.4951, 0.9989], ["Ga", 0.1664, 0.8353, 0.0006], ["Ga", 0.0008, 0.0004, 0.0077], ["Ga", 0.1607, 0.332, 0.999], ["Ga", 0.3363, 0.6728, 0.9966], ["Ga", 0.3373, 0.1702, 0.9982], ["Ga", 0.5023, 0.499, 0.9977], ["Ga", 0.6656, 0.8315, 0.9995], ["Ga", 0.5001, 0.0043, 0.0007], ["Ga", 0.6679, 0.3343, 0.0019], ["Ga", 0.831, 0.6687, 0.9997], ["Ga", 0.8269, 0.1645, 0.0005], ["N", 0.1666, 0.6657, 0.0129], ["N", 0.3324, 0.0029, 0.0144], ["N", 0.1689, 0.1687, 0.014], ["N", 0.3322, 0.5011, 0.0115], ["N", 0.5009, 0.8354, 0.014], ["N", 0.4989, 0.3343, 0.0147], ["N", 0.6639, 0.6658, 0.0142], ["N", 0.8323, 0.999, 0.0146], ["N", 0.6657, 0.1669, 0.0161], ["N", 0.8368, 0.5048, 0.0144], ["N", 0.9986, 0.8329, 0.0156], ["N", 0.9956, 0.3296, 0.0145], ["Ga", 0.1672, 0.666, 0.0572], ["Ga", 0.3336, 0.0009, 0.058], ["Ga", 0.1694, 0.169, 0.0586], ["Ga", 0.334, 0.5011, 0.0566], ["Ga", 0.4995, 0.8331, 0.0576], ["Ga", 0.4998, 0.3338, 0.058], ["Ga", 0.6659, 0.666, 0.0578], ["Ga", 0.8313, 0.9997, 0.059], ["Ga", 0.6663, 0.1665, 0.0589], ["Ga", 0.8344, 0.5008, 0.058], ["Ga", 0.9998, 0.8313, 0.0593], ["Ga", 0.9995, 0.3332, 0.058], ["N", 0.0, 0.5, 0.0725], ["N", 0.1667, 0.8333, 0.0725], ["N", 0.0, 0.0, 0.0725], ["N", 0.1667, 0.3333, 0.0725], ["N", 0.3333, 0.6667, 0.0725], ["N", 0.3333, 0.1667, 0.0725], ["N", 0.5, 0.5, 0.0725], ["N", 0.6667, 0.8333, 0.0725], ["N", 0.5, 0.0, 0.0725], ["N", 0.6667, 0.3333, 0.0725], ["N", 0.8333, 0.6667, 0.0725], ["N", 0.8333, 0.1667, 0.0725], ["Ga", 0.0, 0.5, 0.1164], ["Ga", 0.1667, 0.8333, 0.1164], ["Ga", 0.0, 0.0, 0.1164], ["Ga", 0.1667, 0.3333, 0.1164], ["Ga", 0.3333, 0.6667, 0.1164], ["Ga", 0.3333, 0.1667, 0.1164], ["Ga", 0.5, 0.5, 0.1164], ["Ga", 0.6667, 0.8333, 0.1164], ["Ga", 0.5, 0.0, 0.1164], ["Ga", 0.6667, 0.3333, 0.1164], ["Ga", 0.8333, 0.6667, 0.1164], ["Ga", 0.8333, 0.1667, 0.1164], ["N", 0.1667, 0.6667, 0.1307], ["N", 0.3333, 1.0, 0.1307], ["N", 0.1667, 0.1667, 0.1307], ["N", 0.3333, 0.5, 0.1307], ["N", 0.5, 0.8333, 0.1307], ["N", 0.5, 0.3333, 0.1307], ["N", 0.6667, 0.6667, 0.1307], ["N", 0.8333, 1.0, 0.1307], ["N", 0.6667, 0.1667, 0.1307], ["N", 0.8333, 0.5, 0.1307], ["N", 0.0, 0.8333, 0.1307], ["N", 1.0, 0.3333, 0.1307], ["Ga", 0.1667, 0.6667, 0.1746], ["Ga", 0.3333, 1.0, 0.1746], ["Ga", 0.1667, 0.1667, 0.1746], ["Ga", 0.3333, 0.5, 0.1746], ["Ga", 0.5, 0.8333, 0.1746], ["Ga", 0.5, 0.3333, 0.1746], ["Ga", 0.6667, 0.6667, 0.1746], ["Ga", 0.8333, 1.0, 0.1746], ["Ga", 0.6667, 0.1667, 0.1746], ["Ga", 0.8333, 0.5, 0.1746], ["Ga", 0.0, 0.8333, 0.1746], ["Ga", 1.0, 0.3333, 0.1746], ["N", 0.0, 0.5, 0.1889], ["N", 0.1667, 0.8333, 0.1889], ["N", 0.0, 0.0, 0.1889], ["N", 0.1667, 0.3333, 0.1889], ["N", 0.3333, 0.6667, 0.1889], ["N", 0.3333, 0.1667, 0.1889], ["N", 0.5, 0.5, 0.1889], ["N", 0.6667, 0.8333, 0.1889], ["N", 0.5, 0.0, 0.1889], ["N", 0.6667, 0.3333, 0.1889], ["N", 0.8333, 0.6667, 0.1889], ["N", 0.8333, 0.1667, 0.1889], ["Ga", 0.0, 0.5, 0.2328], ["Ga", 0.1667, 0.8333, 0.2328], ["Ga", 0.0, 0.0, 0.2328], ["Ga", 0.1667, 0.3333, 0.2328], ["Ga", 0.3333, 0.6667, 0.2328], ["Ga", 0.3333, 0.1667, 0.2328], ["Ga", 0.5, 0.5, 0.2328], ["Ga", 0.6667, 0.8333, 0.2328], ["Ga", 0.5, 0.0, 0.2328], ["Ga", 0.6667, 0.3333, 0.2328], ["Ga", 0.8333, 0.6667, 0.2328], ["Ga", 0.8333, 0.1667, 0.2328], ["N", 0.1667, 0.6667, 0.2471], ["N", 0.3333, 1.0, 0.2471], ["N", 0.1667, 0.1667, 0.2471], ["N", 0.3333, 0.5, 0.2471], ["N", 0.5, 0.8333, 0.2471], ["N", 0.5, 0.3333, 0.2471], ["N", 0.6667, 0.6667, 0.2471], ["N", 0.8333, 1.0, 0.2471], ["N", 0.6667, 0.1667, 0.2471], ["N", 0.8333, 0.5, 0.2471], ["N", 0.0, 0.8333, 0.2471], ["N", 1.0, 0.3333, 0.2471], ["H", 0.3333, 1.0, 0.27], ["H", 0.1667, 0.1667, 0.27], ["H", 0.3333, 0.5, 0.27], ["H", 0.5, 0.8333, 0.27], ["H", 0.6667, 0.6667, 0.27], ["H", 0.6667, 0.1667, 0.27], ["H", 0.8333, 0.5, 0.27], ["H", 0.0, 0.8333, 0.27], ["H", 1.0, 0.3333, 0.27], ["O", 0.6712, 0.8376, 0.9579], ["O", 0.6715, 0.4778, 0.8481], ["Dy", 0.6491, 0.3449, 0.8027], ["O", 0.1452, 0.1433, 0.7213], ["O", 0.4679, 0.1385, 0.7786], ["O", 0.2507, 0.1923, 0.8427], ["Hf", 0.4522, 0.9943, 0.7491], ["O", 0.9963, 0.4206, 0.8884], ["Hf", 0.8337, 0.4403, 0.8726], ["O", 0.003, 0.8078, 0.7169], ["O", 0.6056, 0.0465, 0.7197], ["O", 0.489, 0.2144, 0.8366], ["O", 0.521, 0.4648, 0.9009], ["Hf", 0.1748, 0.9911, 0.6951], ["O", 0.914, 0.0284, 0.8482], ["O", 0.6958, 0.8447, 0.6686], ["O", 0.3454, 0.6565, 0.6712], ["Hf", 0.982, 0.1503, 0.694], ["O", 0.5678, 0.7825, 0.9027], ["O", 0.3591, 0.46, 0.8471], ["O", 0.7881, 0.5292, 0.9097], ["O", 0.4016, 0.8562, 0.7839], ["O", 0.1829, 0.7372, 0.9073], ["Hf", 0.972, 0.3735, 0.7593], ["Dy", 0.4573, 0.7785, 0.8267], ["O", 0.7473, 0.6252, 0.7304], ["O", 0.4166, 0.6263, 0.7868], ["O", 0.7622, 0.2896, 0.8416], ["O", 0.3454, 0.9184, 0.8434], ["O", 0.2032, 0.5278, 0.7246], ["Hf", 0.0932, 0.0659, 0.8686], ["O", 0.82, 0.7928, 0.8841], ["O", 0.9071, 0.4863, 0.733], ["Dy", 0.9606, 0.2846, 0.9296], ["O", 0.8027, 0.29, 0.7833], ["O", 0.5021, 0.0166, 0.9596], ["O", 0.1507, 0.8444, 0.9602], ["Hf", 0.3095, 0.4777, 0.6944], ["O", 0.1793, 0.8358, 0.6702], ["Dy", 0.9925, 0.6514, 0.9369], ["Hf", 0.1632, 0.799, 0.865], ["O", 0.9676, 0.1771, 0.7791], ["O", 0.7912, 0.6538, 0.67], ["O", 0.1585, 0.9527, 0.8928], ["Hf", 0.278, 0.6632, 0.7629], ["O", 0.2048, 0.1481, 0.7808], ["Hf", 0.0165, 0.0479, 0.7601], ["Hf", 0.6072, 0.3518, 0.9248], ["Hf", 0.3548, 0.7137, 0.9127], ["O", 0.4325, 0.2079, 0.8973], ["O", 0.9411, 0.261, 0.7226], ["Hf", 0.7291, 0.9012, 0.8709], ["O", 0.6685, 0.3324, 0.6677], ["O", 0.9985, 0.9877, 0.6705], ["O", 0.1309, 0.301, 0.9583], ["Dy", 0.5321, 0.8444, 0.6966], ["O", 0.1082, 0.6892, 0.7622], ["O", 0.7733, 0.583, 0.7897], ["O", 0.1472, 0.4716, 0.7826], ["O", 0.2712, 0.6576, 0.8597], ["Dy", 0.3107, 0.3429, 0.9312], ["O", 0.5142, 0.4912, 0.9563], ["O", 0.6387, 0.9901, 0.8419], ["O", 0.4691, 0.3933, 0.7858], ["O", 0.1543, 0.3182, 0.6708], ["O", 0.0835, 0.9006, 0.8375], ["Dy", 0.2962, 0.053, 0.8143], ["O", 0.3121, 0.139, 0.669], ["Dy", 0.554, 0.1026, 0.8682], ["O", 0.6989, 0.2692, 0.9001], ["O", 0.3404, 0.1815, 0.9565], ["Dy", 0.7519, 0.27, 0.7046], ["Dy", 0.8595, 0.1757, 0.8223], ["O", 0.8007, 0.1363, 0.9596], ["Hf", 0.6373, 0.9769, 0.936], ["O", 0.8768, 0.9849, 0.723], ["Dy", 0.25, 0.3603, 0.8044], ["Dy", 0.6785, 0.6726, 0.9262], ["Hf", 0.1804, 0.4453, 0.8694], ["Dy", 0.3153, 0.9962, 0.9313], ["O", 0.6526, 0.7605, 0.834], ["O", 0.1317, 0.2388, 0.8941], ["O", 0.3069, 0.0211, 0.7288], ["Hf", 0.9217, 0.6792, 0.7571], ["O", 0.9939, 0.4763, 0.9573], ["O", 0.8319, 0.1564, 0.669], ["O", 0.3579, 0.7087, 0.9558], ["O", 0.8394, 0.6924, 0.959], ["O", 0.5861, 0.3013, 0.7265], ["Dy", 0.5804, 0.5986, 0.7652], ["Hf", 0.8027, 0.7952, 0.7016], ["O", 0.4636, 0.9416, 0.9053], ["O", 0.9715, 0.6314, 0.8543], ["Dy", 0.3812, 0.2431, 0.7467], ["O", 0.6075, 0.7408, 0.7227], ["O", 0.9409, 0.8569, 0.7762], ["Hf", 0.4628, 0.3603, 0.8617], ["O", 0.4233, 0.4458, 0.7255], ["O", 0.9974, 0.4993, 0.6704], ["O", 0.4628, 0.4835, 0.6668], ["O", 0.0741, 0.3259, 0.8347], ["Dy", 0.6128, 0.4621, 0.6955], ["O", 0.3518, 0.799, 0.7263], ["Dy", 0.8298, 0.7145, 0.836], ["O", 0.6745, 0.3302, 0.962], ["O", 0.7777, 0.0613, 0.902], ["O", 0.2835, 0.5098, 0.9091], ["Dy", 0.1051, 0.6504, 0.703]]}, "structure_after_r2scan": {"lattice_angstrom": [[9.567, 5.524, 0.0], [-9.567, 5.524, 0.0], [0.0, 0.0, 44.625]], "sites_fractional": [["Ga", 0.9986, 0.4982, 0.6298], ["Ga", 0.1672, 0.8309, 0.6293], ["Ga", 0.0008, 0.9975, 0.6292], ["Ga", 0.1636, 0.3306, 0.6289], ["Ga", 0.3316, 0.6634, 0.6298], ["Ga", 0.3348, 0.169, 0.6296], ["Ga", 0.4966, 0.4997, 0.627], ["Ga", 0.6753, 0.8338, 0.6284], ["Ga", 0.4997, 0.0012, 0.6202], ["Ga", 0.669, 0.3356, 0.6284], ["Ga", 0.8303, 0.6635, 0.6302], ["Ga", 0.835, 0.1652, 0.6294], ["N", 0.1689, 0.6668, 0.6147], ["N", 0.332, 0.9998, 0.6138], ["N", 0.1663, 0.1658, 0.6148], ["N", 0.3281, 0.498, 0.614], ["N", 0.5022, 0.8326, 0.6157], ["N", 0.5, 0.3327, 0.6141], ["N", 0.6653, 0.6651, 0.6136], ["N", 0.8375, 0.0014, 0.6139], ["N", 0.6692, 0.167, 0.6142], ["N", 0.8347, 0.5016, 0.6141], ["N", 0.9996, 0.8306, 0.6152], ["N", 0.9989, 0.3316, 0.6145], ["Ga", 0.1666, 0.6663, 0.5712], ["Ga", 0.3307, 1.0, 0.5698], ["Ga", 0.1662, 0.1667, 0.571], ["Ga", 0.332, 0.4992, 0.5705], ["Ga", 0.5002, 0.8308, 0.5702], ["Ga", 0.4999, 0.3331, 0.5707], ["Ga", 0.6672, 0.6661, 0.5705], ["Ga", 0.8347, 0.0008, 0.5706], ["Ga", 0.6696, 0.1692, 0.5698], ["Ga", 0.8343, 0.5013, 0.5709], ["Ga", 0.9992, 0.8326, 0.5713], ["Ga", 0.0004, 0.3337, 0.571], ["N", 0.0, 0.5, 0.5562], ["N", 0.1667, 0.8333, 0.5562], ["N", 0.0, 0.0, 0.5562], ["N", 0.1667, 0.3333, 0.5562], ["N", 0.3333, 0.6667, 0.5562], ["N", 0.3333, 0.1667, 0.5562], ["N", 0.5, 0.5, 0.5562], ["N", 0.6667, 0.8333, 0.5562], ["N", 0.5, 0.0, 0.5562], ["N", 0.6667, 0.3333, 0.5562], ["N", 0.8333, 0.6667, 0.5562], ["N", 0.8333, 0.1667, 0.5562], ["Ga", 0.0, 0.5, 0.5123], ["Ga", 0.1667, 0.8333, 0.5123], ["Ga", 0.0, 0.0, 0.5123], ["Ga", 0.1667, 0.3333, 0.5123], ["Ga", 0.3333, 0.6667, 0.5123], ["Ga", 0.3333, 0.1667, 0.5123], ["Ga", 0.5, 0.5, 0.5123], ["Ga", 0.6667, 0.8333, 0.5123], ["Ga", 0.5, 0.0, 0.5123], ["Ga", 0.6667, 0.3333, 0.5123], ["Ga", 0.8333, 0.6667, 0.5123], ["Ga", 0.8333, 0.1667, 0.5123], ["N", 0.1667, 0.6667, 0.498], ["N", 0.3333, 1.0, 0.498], ["N", 0.1667, 0.1667, 0.498], ["N", 0.3333, 0.5, 0.498], ["N", 0.5, 0.8333, 0.498], ["N", 0.5, 0.3333, 0.498], ["N", 0.6667, 0.6667, 0.498], ["N", 0.8333, 1.0, 0.498], ["N", 0.6667, 0.1667, 0.498], ["N", 0.8333, 0.5, 0.498], ["N", 0.0, 0.8333, 0.498], ["N", 1.0, 0.3333, 0.498], ["Ga", 0.1667, 0.6667, 0.4541], ["Ga", 0.3333, 1.0, 0.4541], ["Ga", 0.1667, 0.1667, 0.4541], ["Ga", 0.3333, 0.5, 0.4541], ["Ga", 0.5, 0.8333, 0.4541], ["Ga", 0.5, 0.3333, 0.4541], ["Ga", 0.6667, 0.6667, 0.4541], ["Ga", 0.8333, 1.0, 0.4541], ["Ga", 0.6667, 0.1667, 0.4541], ["Ga", 0.8333, 0.5, 0.4541], ["Ga", 0.0, 0.8333, 0.4541], ["Ga", 1.0, 0.3333, 0.4541], ["N", 0.0, 0.5, 0.4398], ["N", 0.1667, 0.8333, 0.4398], ["N", 0.0, 0.0, 0.4398], ["N", 0.1667, 0.3333, 0.4398], ["N", 0.3333, 0.6667, 0.4398], ["N", 0.3333, 0.1667, 0.4398], ["N", 0.5, 0.5, 0.4398], ["N", 0.6667, 0.8333, 0.4398], ["N", 0.5, 0.0, 0.4398], ["N", 0.6667, 0.3333, 0.4398], ["N", 0.8333, 0.6667, 0.4398], ["N", 0.8333, 0.1667, 0.4398], ["Ga", 0.0, 0.5, 0.3959], ["Ga", 0.1667, 0.8333, 0.3959], ["Ga", 0.0, 0.0, 0.3959], ["Ga", 0.1667, 0.3333, 0.3959], ["Ga", 0.3333, 0.6667, 0.3959], ["Ga", 0.3333, 0.1667, 0.3959], ["Ga", 0.5, 0.5, 0.3959], ["Ga", 0.6667, 0.8333, 0.3959], ["Ga", 0.5, 0.0, 0.3959], ["Ga", 0.6667, 0.3333, 0.3959], ["Ga", 0.8333, 0.6667, 0.3959], ["Ga", 0.8333, 0.1667, 0.3959], ["N", 0.1667, 0.6667, 0.3816], ["N", 0.3333, 1.0, 0.3816], ["N", 0.1667, 0.1667, 0.3816], ["N", 0.3333, 0.5, 0.3816], ["N", 0.5, 0.8333, 0.3816], ["N", 0.5, 0.3333, 0.3816], ["N", 0.6667, 0.6667, 0.3816], ["N", 0.8333, 1.0, 0.3816], ["N", 0.6667, 0.1667, 0.3816], ["N", 0.8333, 0.5, 0.3816], ["N", 0.0, 0.8333, 0.3816], ["N", 1.0, 0.3333, 0.3816], ["H", 0.3333, 1.0, 0.3587], ["H", 0.1667, 0.1667, 0.3587], ["H", 0.3333, 0.5, 0.3587], ["H", 0.5, 0.8333, 0.3587], ["H", 0.6667, 0.6667, 0.3587], ["H", 0.6667, 0.1667, 0.3587], ["H", 0.8333, 0.5, 0.3587], ["H", 0.0, 0.8333, 0.3587], ["H", 1.0, 0.3333, 0.3587], ["Ga", 0.9984, 0.4958, 0.9989], ["Ga", 0.1676, 0.8358, 0.0008], ["Ga", 0.0012, 0.0004, 0.0074], ["Ga", 0.1619, 0.3323, 0.999], ["Ga", 0.3369, 0.6732, 0.9966], ["Ga", 0.337, 0.1694, 0.9985], ["Ga", 0.5028, 0.4995, 0.9977], ["Ga", 0.6666, 0.8317, 0.9997], ["Ga", 0.5017, 0.0043, 0.0012], ["Ga", 0.6674, 0.3344, 0.0019], ["Ga", 0.8322, 0.6689, 0.9996], ["Ga", 0.8284, 0.1654, 0.0006], ["N", 0.1674, 0.6659, 0.0131], ["N", 0.3336, 0.0028, 0.0147], ["N", 0.169, 0.1687, 0.0142], ["N", 0.3331, 0.5016, 0.0117], ["N", 0.5019, 0.8352, 0.0142], ["N", 0.499, 0.3346, 0.0147], ["N", 0.6653, 0.6661, 0.0142], ["N", 0.833, 0.9996, 0.0147], ["N", 0.6673, 0.1681, 0.0162], ["N", 0.8366, 0.5042, 0.0144], ["N", 0.9995, 0.8333, 0.0157], ["N", 0.9969, 0.3306, 0.0145], ["Ga", 0.1672, 0.6659, 0.0571], ["Ga", 0.3337, 0.001, 0.058], ["Ga", 0.1692, 0.169, 0.0585], ["Ga", 0.3341, 0.5012, 0.0564], ["Ga", 0.4995, 0.8331, 0.0576], ["Ga", 0.4998, 0.3339, 0.0579], ["Ga", 0.666, 0.666, 0.0577], ["Ga", 0.8314, 0.9998, 0.0588], ["Ga", 0.6665, 0.1668, 0.0588], ["Ga", 0.8344, 0.5008, 0.0578], ["Ga", 0.9997, 0.8315, 0.0591], ["Ga", 0.9997, 0.3334, 0.0579], ["N", 0.0, 0.5, 0.0725], ["N", 0.1667, 0.8333, 0.0725], ["N", 0.0, 0.0, 0.0725], ["N", 0.1667, 0.3333, 0.0725], ["N", 0.3333, 0.6667, 0.0725], ["N", 0.3333, 0.1667, 0.0725], ["N", 0.5, 0.5, 0.0725], ["N", 0.6667, 0.8333, 0.0725], ["N", 0.5, 0.0, 0.0725], ["N", 0.6667, 0.3333, 0.0725], ["N", 0.8333, 0.6667, 0.0725], ["N", 0.8333, 0.1667, 0.0725], ["Ga", 0.0, 0.5, 0.1164], ["Ga", 0.1667, 0.8333, 0.1164], ["Ga", 0.0, 0.0, 0.1164], ["Ga", 0.1667, 0.3333, 0.1164], ["Ga", 0.3333, 0.6667, 0.1164], ["Ga", 0.3333, 0.1667, 0.1164], ["Ga", 0.5, 0.5, 0.1164], ["Ga", 0.6667, 0.8333, 0.1164], ["Ga", 0.5, 0.0, 0.1164], ["Ga", 0.6667, 0.3333, 0.1164], ["Ga", 0.8333, 0.6667, 0.1164], ["Ga", 0.8333, 0.1667, 0.1164], ["N", 0.1667, 0.6667, 0.1307], ["N", 0.3333, 1.0, 0.1307], ["N", 0.1667, 0.1667, 0.1307], ["N", 0.3333, 0.5, 0.1307], ["N", 0.5, 0.8333, 0.1307], ["N", 0.5, 0.3333, 0.1307], ["N", 0.6667, 0.6667, 0.1307], ["N", 0.8333, 1.0, 0.1307], ["N", 0.6667, 0.1667, 0.1307], ["N", 0.8333, 0.5, 0.1307], ["N", 0.0, 0.8333, 0.1307], ["N", 1.0, 0.3333, 0.1307], ["Ga", 0.1667, 0.6667, 0.1746], ["Ga", 0.3333, 1.0, 0.1746], ["Ga", 0.1667, 0.1667, 0.1746], ["Ga", 0.3333, 0.5, 0.1746], ["Ga", 0.5, 0.8333, 0.1746], ["Ga", 0.5, 0.3333, 0.1746], ["Ga", 0.6667, 0.6667, 0.1746], ["Ga", 0.8333, 1.0, 0.1746], ["Ga", 0.6667, 0.1667, 0.1746], ["Ga", 0.8333, 0.5, 0.1746], ["Ga", 0.0, 0.8333, 0.1746], ["Ga", 1.0, 0.3333, 0.1746], ["N", 0.0, 0.5, 0.1889], ["N", 0.1667, 0.8333, 0.1889], ["N", 0.0, 0.0, 0.1889], ["N", 0.1667, 0.3333, 0.1889], ["N", 0.3333, 0.6667, 0.1889], ["N", 0.3333, 0.1667, 0.1889], ["N", 0.5, 0.5, 0.1889], ["N", 0.6667, 0.8333, 0.1889], ["N", 0.5, 0.0, 0.1889], ["N", 0.6667, 0.3333, 0.1889], ["N", 0.8333, 0.6667, 0.1889], ["N", 0.8333, 0.1667, 0.1889], ["Ga", 0.0, 0.5, 0.2328], ["Ga", 0.1667, 0.8333, 0.2328], ["Ga", 0.0, 0.0, 0.2328], ["Ga", 0.1667, 0.3333, 0.2328], ["Ga", 0.3333, 0.6667, 0.2328], ["Ga", 0.3333, 0.1667, 0.2328], ["Ga", 0.5, 0.5, 0.2328], ["Ga", 0.6667, 0.8333, 0.2328], ["Ga", 0.5, 0.0, 0.2328], ["Ga", 0.6667, 0.3333, 0.2328], ["Ga", 0.8333, 0.6667, 0.2328], ["Ga", 0.8333, 0.1667, 0.2328], ["N", 0.1667, 0.6667, 0.2471], ["N", 0.3333, 1.0, 0.2471], ["N", 0.1667, 0.1667, 0.2471], ["N", 0.3333, 0.5, 0.2471], ["N", 0.5, 0.8333, 0.2471], ["N", 0.5, 0.3333, 0.2471], ["N", 0.6667, 0.6667, 0.2471], ["N", 0.8333, 1.0, 0.2471], ["N", 0.6667, 0.1667, 0.2471], ["N", 0.8333, 0.5, 0.2471], ["N", 0.0, 0.8333, 0.2471], ["N", 1.0, 0.3333, 0.2471], ["H", 0.3333, 1.0, 0.27], ["H", 0.1667, 0.1667, 0.27], ["H", 0.3333, 0.5, 0.27], ["H", 0.5, 0.8333, 0.27], ["H", 0.6667, 0.6667, 0.27], ["H", 0.6667, 0.1667, 0.27], ["H", 0.8333, 0.5, 0.27], ["H", 0.0, 0.8333, 0.27], ["H", 1.0, 0.3333, 0.27], ["O", 0.6756, 0.8393, 0.9584], ["O", 0.6801, 0.4813, 0.8478], ["Dy", 0.6605, 0.3466, 0.8031], ["O", 0.1509, 0.1466, 0.722], ["O", 0.486, 0.1494, 0.7786], ["O", 0.2575, 0.1871, 0.8425], ["Hf", 0.4532, 0.9982, 0.7496], ["O", 0.0057, 0.4293, 0.8891], ["Hf", 0.8419, 0.4439, 0.8724], ["O", 0.013, 0.8168, 0.7197], ["O", 0.6102, 0.0492, 0.7211], ["O", 0.4984, 0.2162, 0.8369], ["O", 0.525, 0.4658, 0.9004], ["Hf", 0.1788, 0.9966, 0.6954], ["O", 0.9214, 0.0309, 0.8485], ["O", 0.6987, 0.8489, 0.6688], ["O", 0.3465, 0.6622, 0.6717], ["Hf", 0.9881, 0.158, 0.6966], ["O", 0.5755, 0.7853, 0.9032], ["O", 0.3579, 0.4534, 0.8464], ["O", 0.7942, 0.5336, 0.9094], ["O", 0.3721, 0.8634, 0.786], ["O", 0.1943, 0.7458, 0.9083], ["Hf", 0.9968, 0.4089, 0.7585], ["Dy", 0.4647, 0.7865, 0.8278], ["O", 0.7503, 0.6317, 0.7305], ["O", 0.4522, 0.6757, 0.7847], ["O", 0.7693, 0.2913, 0.8416], ["O", 0.3583, 0.9231, 0.8466], ["O", 0.2041, 0.5326, 0.7243], ["Hf", 0.0998, 0.0649, 0.8685], ["O", 0.8302, 0.7974, 0.8844], ["O", 0.9082, 0.4949, 0.7294], ["Dy", 0.9667, 0.2899, 0.9294], ["O", 0.8328, 0.3119, 0.7838], ["O", 0.5071, 0.0165, 0.9605], ["O", 0.1545, 0.8456, 0.9606], ["Hf", 0.3154, 0.484, 0.6948], ["O", 0.1808, 0.8396, 0.6705], ["Dy", 0.9986, 0.6556, 0.9363], ["Hf", 0.1701, 0.8022, 0.8658], ["O", 0.99, 0.1665, 0.7831], ["O", 0.8004, 0.6597, 0.6707], ["O", 0.1624, 0.9535, 0.8938], ["Hf", 0.288, 0.6697, 0.7639], ["O", 0.2129, 0.1279, 0.7806], ["Hf", 0.0232, 0.0356, 0.7611], ["Hf", 0.6156, 0.3556, 0.9238], ["Hf", 0.3621, 0.7154, 0.9126], ["O", 0.4419, 0.2099, 0.8977], ["O", 0.9496, 0.27, 0.7252], ["Hf", 0.7377, 0.9034, 0.8711], ["O", 0.6731, 0.3347, 0.6686], ["O", 0.0011, 0.9923, 0.6716], ["O", 0.1361, 0.3042, 0.9584], ["Dy", 0.5359, 0.8506, 0.6968], ["O", 0.0887, 0.6455, 0.7663], ["O", 0.7698, 0.5776, 0.789], ["O", 0.1776, 0.4677, 0.7807], ["O", 0.2813, 0.6609, 0.8611], ["Dy", 0.315, 0.3417, 0.9308], ["O", 0.5159, 0.4947, 0.9564], ["O", 0.6471, 0.9934, 0.8417], ["O", 0.4612, 0.3934, 0.7865], ["O", 0.1591, 0.3227, 0.672], ["O", 0.0934, 0.9025, 0.8381], ["Dy", 0.3123, 0.0481, 0.8143], ["O", 0.3174, 0.1441, 0.6696], ["Dy", 0.5665, 0.1074, 0.869], ["O", 0.7123, 0.2747, 0.9007], ["O", 0.3365, 0.1777, 0.9572], ["Dy", 0.757, 0.2735, 0.7061], ["Dy", 0.8654, 0.1761, 0.8215], ["O", 0.8064, 0.1406, 0.9598], ["Hf", 0.6437, 0.9799, 0.9362], ["O", 0.8816, 0.9874, 0.7245], ["Dy", 0.2315, 0.3248, 0.8054], ["Dy", 0.6827, 0.6738, 0.9259], ["Hf", 0.1886, 0.447, 0.8694], ["Dy", 0.3218, 0.9971, 0.9315], ["O", 0.6574, 0.7607, 0.8358], ["O", 0.1413, 0.2413, 0.8937], ["O", 0.3136, 0.0267, 0.7285], ["Hf", 0.9191, 0.6728, 0.7567], ["O", 0.9948, 0.4792, 0.9575], ["O", 0.8374, 0.1598, 0.6706], ["O", 0.3609, 0.7096, 0.9559], ["O", 0.8431, 0.6927, 0.9592], ["O", 0.5936, 0.3097, 0.7274], ["Dy", 0.5806, 0.5977, 0.7656], ["Hf", 0.8055, 0.8019, 0.7017], ["O", 0.4738, 0.9465, 0.9062], ["O", 0.9779, 0.6363, 0.8552], ["Dy", 0.387, 0.2486, 0.747], ["O", 0.6105, 0.7447, 0.722], ["O", 0.9405, 0.8459, 0.7791], ["Hf", 0.471, 0.3642, 0.8607], ["O", 0.4285, 0.4517, 0.726], ["O", 0.0036, 0.4997, 0.6697], ["O", 0.4683, 0.4895, 0.6674], ["O", 0.0729, 0.3272, 0.8357], ["Dy", 0.6202, 0.4683, 0.6958], ["O", 0.3556, 0.8016, 0.7276], ["Dy", 0.8403, 0.7216, 0.8349], ["O", 0.6705, 0.3302, 0.9621], ["O", 0.7835, 0.0641, 0.9021], ["O", 0.2862, 0.5103, 0.91], ["Dy", 0.1091, 0.6517, 0.7014]]}, "definitions": "The barrier for holes is the channel's valence edge less the insulator's, and that for electrons is the insulator's conduction edge less the channel's. By our own rule, the glass's valence edge passes over one filled level for every 20 anions, which in oxides usually puts it 0.2 to 0.7 eV under the highest, and with nitrogen can put it further. Its conduction edge passes over up to as many empty levels that are spread over fewer than ten atoms.", "run_times": ["r²SCAN and HSE06 on the channel's crystal in our DFT code (4 atoms): 11 s on 16 vCPUs (Intel Xeon).", "melt, quench and vibrations of the glass with PET-MAD, 6 runs (99 atoms): 1,688 to 2,262 s each on 4 vCPUs (AMD EPYC).", "r²SCAN relaxation of the glass in our DFT code, 6 runs (99 atoms): 169 to 679 s each on 16 vCPUs (Intel Xeon).", "levels of the glass in our DFT code, once with HSE06 and twice with dielectric-dependent PBE0, 6 runs (99 atoms): 521 to 1,152 s each on 16 vCPUs (Intel Xeon).", "melt and quench of the insulator on the channel with PET-MAD, 10 runs (276 atoms): 483 to 1,301 s each on 16 vCPUs (AMD EPYC, Intel Xeon).", "r²SCAN relaxation of the stack in our DFT code, 10 runs (366 atoms): 375 to 997 s each on 16 vCPUs (Intel Xeon)."]}